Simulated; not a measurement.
{"formula": "SrMoO4", "space_group": "I4_1/a", "property": "the optical frequencies, with the atoms that move in each", "method": {"name": "lattice dynamics at Γ, starting from the crystal as relaxed in B3LYP", "program": "our DFT code", "run_in": "B3LYP", "as_run": ["Our DFT code calculated the vibrations at Γ by perturbation theory in B3LYP, for the relaxed crystal. The force constants come from a coarser k-mesh than usual, and are corrected by the change that r²SCAN shows between the two."], "in_general": "The harmonic frequencies at the zone centre of the primitive cell are calculated in the ground state's own method and magnetic order, for a metal or an insulator. They leave out the longitudinal shift, anharmonicity and the rest of the zone, so they can't show that a crystal is stable. Against 15 or more crystals' measurements, r²SCAN's and HSE06's highest frequency was typically 2 or 3% off, more if soft. Our DFT code gives the force constants, or VASP the forces on displaced atoms, from which our own scripts take them. The scripts impose the crystal's symmetry and the acoustic sum rule, and find the modes."}, "notes": ["Our DFT code calculated the vibrations at Γ by perturbation theory in B3LYP, for the relaxed crystal. The force constants come from a coarser k-mesh than usual, and are corrected by the change that r²SCAN shows between the two."], "structure": {"origin_choice": 2, "cell": {"a": 5.472, "c": 12.189}, "sites": [["Sr", "4a", 0, 0.25, 0.125], ["Mo", "4b", 0, 0.25, 0.625], ["O", "16f", 0.132, 0.0137, 0.7049]], "relaxed_in": "B3LYP", "starting_structure": "a measured one from the Crystallography Open Database"}, "values": {"lowest_optical_vibration_at_Γ_in_cm⁻¹": 102, "highest_vibration_at_Γ_without_the_longitudinal_shift_in_cm⁻¹": 910}, "notes_on_the_results": {"notes": ["Optical vibrations at Γ in cm⁻¹, each with the element that has the largest share of its kinetic energy: 102 (60% Mo), 111 (×2, 70% Sr), 130 (×2, 41% Mo), 131 (×2, 47% O), 136 (64% Sr), 148 (82% Sr), 150 (×2, 67% O), 179 (100% O), 220 (×2, 90% O), 239 (100% O), 274 (85% O), 318 (×2, 83% O), 322 (100% O), 324 (99% O), 373 (94% O), 381 (×2, 90% O), 391 (100% O), 396 (98% O), 793 (81% O), 798 (×2, 78% O), 810 (×2, 77% O), 851 (78% O), 908 (100% O), 910 (100% O). In a polar crystal these are the transverse frequencies.", "Each element's frequency in cm⁻¹, if one of its atoms moved in every primitive cell, all in step, with the other atoms held, as a root mean square over sites and directions: Sr 122, Mo 405 and O 505. The root mean square of all the frequencies at Γ, with the three acoustic ones as zero, is 447 cm⁻¹."]}, "run_times": {"this_calculation": ["Our DFT code, B3LYP DFPT Γ-point phonons with their ground state (12 atoms, 32 k-points): 5.2 min on 16 vCPUs (AMD EPYC).", "Our DFT code, r²SCAN DFPT Γ-point phonons with their ground state, 2 runs (12 atoms): 62 s (75 k-points) and 67 s (32 k-points) on 16 vCPUs.", "Together these used 2.0 vCPU-hours."]}}